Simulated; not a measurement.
{"formula": "LiCa2FeN2", "space_group": "P4_2/mnm", "property": "magnetic ground state among collinear orders", "method": {"name": "r²SCAN", "program": "dft", "known_error": "On insulators without a U in our tests, it told rightly whether a magnet has a net moment or is an antiferromagnet in 124 of 135, missed measured ordered moments by 0.4 μB on average, and gave an order to 9 of 22 that really have none. Its competing phases and elements may have used any of our builds. Put on one zero, their energies agreed within 0.13 meV per atom in nine of ten, but about one magnetic run in fifty ended in another state."}, "notes": ["The moments are spins alone, and a site's is that within a sphere whose radius is about 0.4 of its atom's shortest bond.", "r²SCAN puts the magnetic metals Cr, Fe and Co too low in energy beside many of their compounds, so this crystal's energy above the hull may be too high."], "caution": "Some of these results are doubtful; see the notes after them.", "values": {"magnetic_order": "antiferromagnetic", "kind_of_order_is_decided_in_this_method": true, "net_moment_μB_per_formula_unit": 0.0, "site_moments_μB": {"Fe": [2.41, -2.41], "N": [0.07, -0.07]}, "list_of_orders": [{"order": "the ground state's order (spins opposed in half of the Fe–Fe pairs at 5.02 Å, none at 5.31 Å and all at 6.67 Å)", "energy_meV_per_magnetic_atom": -1.4}, {"order": "parallel spins", "energy_meV_per_magnetic_atom": 0}, {"order": "spins opposed in half of the Fe–Fe pairs at 5.02 Å, half at 5.31 Å and all at 6.67 Å", "energy_meV_per_magnetic_atom": 1.0}, {"order": "spins opposed in all of the Fe–Fe pairs at 5.02 Å, none at 5.31 Å and none at 6.67 Å", "energy_meV_per_magnetic_atom": 1.0}]}, "structure": {"cell": {"a": 5.314, "c": 6.671}, "sites": [["Li", "2a", 0, 0, 0], ["Ca", "4d", 0, 0.5, 0.25], ["Fe", "2b", 0, 0, 0.5], ["N", "4f", 0.258, 0.258, 0]], "relaxed_in": "r²SCAN", "starting_structure": "a calculated one from the Materials Project"}, "ground_state": {"method": "r²SCAN", "program": "dft", "energy_above_hull_meV_per_atom": 1}, "notes_on_the_results": {"notes": ["By their coarse meshes of k-points, the list's energies can be several meV off.", "Spins are opposed in half of the Fe–Fe pairs at 5.02 Å and in none at 5.31 Å. The spins form (001) layers 3.3 Å apart, two up and two down.", "This is the lowest state found from eight collinear starts. The list's distances and energies, per Fe, are from rougher runs with fewer k-points, on the structure relaxed from parallel spins. With the full k-points, and relaxed only where that promised a gain, this state lies 1.2 meV per Fe below parallel spins. Relaxing this order promised next to no gain, so its structure is the one to which the parallel start relaxed. The list leaves out further states, from +1.7 up.", "Without a U, the gap in r²SCAN of a compound with moments on an open d shell can be several times too narrow."]}}